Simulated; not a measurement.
{"formula": "Sr8AuAs5", "space_group": "I-4", "property": "band gap under pressure", "method": {"name": "r²SCAN+rVV10, from cells of slightly less and more volume with the shape and atoms relaxed, at 0 K", "program": "dft", "known_error": "In our tests of r²SCAN on nine mostly stiff crystals without moments, the gap's dE/d ln V was on average 1.0 eV from the measured one and its dE/dP 7 meV per GPa, though a soft crystal's error per GPa can be many times that."}, "notes": ["The slopes leave out spin–orbit coupling, which can change them.", "The remaining notes are on the crystal's structure and ground state.", "The gap in r²SCAN+rVV10 is typically 20 to 30% too narrow, by our tests.", "With spin–orbit coupling a gap in r²SCAN+rVV10 is usually too narrow, so it needn't be nearer the real one than the gap without."], "caution": "Some of these results are doubtful; see the notes after them.", "values": {"gap_slope_with_pressure_meV_per_GPa": -15.9, "gap_slope_with_log_volume_eV": 0.63, "least_direct_gap_slope_with_log_volume_eV": 0.52, "hydrostatic_bulk_modulus_GPa": 39.4}, "structure": {"cell": {"a": 9.461, "c": 9.386}, "sites": [["Sr", "8g", 0.0706, 0.1878, 0.3157], ["Sr", "8g", 0.0733, 0.3311, 0.9449], ["Au", "2a", 0, 0, 0], ["As", "2c", 0, 0.5, 0.25], ["As", "8g", 0.133, 0.2518, 0.6302]], "relaxed_in": "r²SCAN+rVV10", "starting_structure": "a calculated one from the Alexandria database"}, "ground_state": {"method": "r²SCAN+rVV10", "program": "dft", "energy_above_hull_meV_per_atom": 0, "band_gap_eV": 1.15, "band_gap_with_spin_orbit_eV": 0.92, "magnetic_order": "none"}, "notes_on_the_results": {"notes": ["With 2% less and more volume (steps of 0.02 in ln V), and the shape and atoms relaxed, the pressure changes by +0.83 and −0.75 GPa, which is a bulk modulus of 39.4 GPa. Each 1% of volume changes a by 0.34% and c by 0.32%.", "The r²SCAN+rVV10 gap changes by −12 meV when squeezed and by +13 meV when stretched, so dE/d ln V is 0.63 eV and dE/dP is −15.9 meV per GPa.", "The least direct gap changes by −10 meV when squeezed and by +11 meV when stretched, so its dE/d ln V is 0.52 eV and its dE/dP is −13.2 meV per GPa.", "A slope of under 1 eV in the volume is within the method's error, so even its sign is unsure."]}, "run_times": {"this_property": ["r²SCAN+rVV10 relaxation in a fixed cell, 5 runs (14 atoms, 96 k-points): from 7 s (1 step) to 18 s (3 steps) on 16 vCPUs (AMD EPYC), summing to 66 s.", "r²SCAN+rVV10 single point with band energies, 3 runs (14 atoms, 3×3×3 k-mesh, bands at 35 k-points): 11 to 15 s each on 16 vCPUs, summing to 39 s.", "Together these used 28 vCPU-minutes."]}}